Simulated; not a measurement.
{"material": "amorphous Ta₀.₈Y₀.₂O₁.₄N₀.₆ on GaN", "family": "amorphous insulators on GaN and silicon carbide", "design": {"channel": "GaN", "host": "Ta", "guest": "Y", "share": 0.2, "nitrogen": 0.3}, "what": "one cell of amorphous Ta₀.₈Y₀.₂O₁.₄N₀.₆", "formula": "Ta28Y7N21O49", "method": "Quenched from the melt with the learned potential PET-MAD, which also gave the vibrations, and relaxed with its cell in r²SCAN (our DFT code). The gap with vibrations is from one snapshot, so its difference from the gap at rest is noisy. A gap is at Γ. It passes over one filled level for every 20 anions, and up to as many empty ones that are spread over fewer than ten atoms. The optical permittivity is from r²SCAN in VASP.", "check_against_measurements": {"summary": "Barriers for holes were compared with 18 photoemission values from three groups, mostly of simple oxides on GaN. A change of insulator within one group's values was 0.63 eV off, against 1.03 eV for predicting no change, but among the metal oxides alone it was hardly better than predicting no change. Barriers for electrons failed the same check (1.6 eV off, no better than no change), and oxynitrides, the interface's own dipole and the other properties are unchecked.", "properties": {"barrier for holes": {"bar": "missed, with an error in a change of 0.63 eV, where 0.5 was allowed and predicting no change gives 1.03", "least_change_taken_as_resolved": "0.65 eV"}}, "failed": {"barrier for electrons": "an error in a change of 1.63 eV, against a bar of 0.50 and 1.60 for predicting no change"}}, "known_limit": "Against 12 measured cases on GaN and SiC, ten of this method's conduction edges were within about 0.8 eV, as often high as low. MgO's was about 3 eV too low, and that of an oxide of Al and Ti 1.5 eV too high. So a change in the barrier for electrons between insulators was no better than predicting none.", "caveats": ["By our own rule, a cell is partly crystallised if its cations' strongest Bragg peak is over half a perfect crystal's. Glassy ones have 0.15 to 0.4 of it, and some lie between.", "The hybrid's gaps of these glasses can miss those of real films by about 2 eV either way. Silica's is 9.9 eV against a measured 8.9 (Afanas'ev and Stesmans, 2000), and MgO's barriers on GaN are 2.3 eV for holes and 0.1 for electrons, against a measured 1.2 and 2.8 (Supardan and colleagues, 2019)."], "quench_ps": 14.1, "partly_crystallised": false, "density_g_cm3": 7.602, "optical_permittivity_zz": 5.006, "gap_ev": {"r2scan": 2.954, "hse06": 3.766, "dielectric_dependent_pbe0": 4.125, "dielectric_dependent_pbe0_with_vibrations": 3.957}, "cations": {"Ta": {"anions_around": 5.571, "median_bond_angstrom": 2.0}, "Y": {"anions_around": 6.857, "median_bond_angstrom": 2.354}}, "largest_force_left_ev_angstrom": 0.024, "structure_from_learned_potential": {"lattice_angstrom": [[11.387, 0.0, 0.0], [0.0, 11.387, 0.0], [0.0, 0.0, 11.387]], "sites_fractional": [["O", 0.1089, 0.347, 0.0806], ["Ta", 0.0171, 0.3211, 0.6897], ["Ta", 0.9923, 0.1279, 0.2402], ["O", 0.07, 0.1708, 0.7021], ["Ta", 0.2129, 0.2082, 0.0998], ["N", 0.9056, 0.5064, 0.9973], ["N", 0.9009, 0.5272, 0.3231], ["Ta", 0.4056, 0.2188, 0.3137], ["O", 0.1624, 0.2085, 0.9209], ["O", 0.3266, 0.8252, 0.1213], ["Ta", 0.2252, 0.574, 0.8155], ["N", 0.1497, 0.4038, 0.7906], ["O", 0.2815, 0.7355, 0.8179], ["Ta", 0.6095, 0.776, 0.6701], ["O", 0.111, 0.6083, 0.6916], ["O", 0.1466, 0.425, 0.3075], ["O", 0.3841, 0.9898, 0.627], ["O", 0.4028, 0.3878, 0.3927], ["O", 0.3518, 0.186, 0.7583], ["Ta", 0.9592, 0.6713, 0.6629], ["N", 0.6484, 0.1941, 0.5469], ["O", 0.266, 0.3221, 0.5892], ["Ta", 0.2994, 0.853, 0.6996], ["O", 0.801, 0.7137, 0.0279], ["O", 0.6794, 0.6544, 0.2782], ["N", 0.209, 0.0266, 0.0611], ["O", 0.1904, 0.968, 0.7495], ["Y", 0.2332, 0.119, 0.6031], ["O", 0.7057, 0.909, 0.2843], ["N", 0.7129, 0.387, 0.7527], ["O", 0.2273, 0.6421, 0.2733], ["Ta", 0.7984, 0.0955, 0.0102], ["Y", 0.4983, 0.7212, 0.1898], ["Y", 0.1332, 0.8504, 0.1631], ["N", 0.6791, 0.7321, 0.5258], ["O", 0.9637, 0.1258, 0.073], ["O", 0.6007, 0.6286, 0.7594], ["O", 0.7996, 0.9457, 0.0563], ["Y", 0.8367, 0.8065, 0.1946], ["O", 0.6826, 0.8284, 0.8149], ["Ta", 0.7179, 0.8893, 0.4547], ["O", 0.7882, 0.2863, 0.0367], ["O", 0.0439, 0.8475, 0.9534], ["N", 0.1512, 0.1636, 0.254], ["N", 0.1122, 0.5922, 0.9416], ["O", 0.6618, 0.5174, 0.9318], ["Ta", 0.5003, 0.153, 0.8745], ["Ta", 0.3706, 0.9767, 0.0745], ["N", 0.8457, 0.9853, 0.5092], ["O", 0.3645, 0.5209, 0.7123], ["Ta", 0.3054, 0.4855, 0.2832], ["Ta", 0.2907, 0.3039, 0.8554], ["N", 0.913, 0.2644, 0.3138], ["O", 0.2335, 0.7842, 0.5712], ["Ta", 0.5918, 0.0375, 0.2477], ["Y", 0.727, 0.3175, 0.2352], ["O", 0.9955, 0.811, 0.5862], ["Ta", 0.6817, 0.6925, 0.9161], ["O", 0.5749, 0.111, 0.7352], ["O", 0.7242, 0.1252, 0.1859], ["Ta", 0.5627, 0.4563, 0.7715], ["Y", 0.7848, 0.0886, 0.6707], ["O", 0.1461, 0.8346, 0.3639], ["N", 0.3649, 0.2277, 0.0024], ["N", 0.9333, 0.3448, 0.8366], ["Ta", 0.9973, 0.4013, 0.3701], ["Ta", 0.3717, 0.4379, 0.5629], ["O", 0.4507, 0.7806, 0.6574], ["N", 0.4879, 0.3398, 0.8738], ["Ta", 0.7037, 0.3449, 0.5772], ["O", 0.0967, 0.0349, 0.4954], ["O", 0.8616, 0.5824, 0.5669], ["Ta", 0.523, 0.0746, 0.5572], ["Ta", 0.0488, 0.4255, 0.9487], ["O", 0.6352, 0.1278, 0.964], ["Ta", 0.7952, 0.4044, 0.9223], ["Ta", 0.7793, 0.6085, 0.4042], ["Ta", 0.9971, 0.9199, 0.4462], ["N", 0.409, 0.0849, 0.2116], ["N", 0.4112, 0.5376, 0.1631], ["N", 0.3276, 0.325, 0.1917], ["O", 0.3897, 0.1561, 0.4727], ["Ta", 0.9727, 0.6949, 0.9664], ["O", 0.3147, 0.4665, 0.935], ["N", 0.9738, 0.9608, 0.2754], ["Ta", 0.2694, 0.731, 0.4092], ["N", 0.8875, 0.686, 0.8108], ["N", 0.5691, 0.9971, 0.4157], ["O", 0.9997, 0.721, 0.1365], ["O", 0.4104, 0.7822, 0.3596], ["Ta", 0.4361, 0.3941, 0.0608], ["O", 0.5386, 0.9206, 0.1401], ["O", 0.5678, 0.2213, 0.3101], ["O", 0.582, 0.3674, 0.1179], ["O", 0.6401, 0.9439, 0.6156], ["O", 0.4277, 0.0036, 0.9179], ["O", 0.5562, 0.7213, 0.0059], ["O", 0.0279, 0.3952, 0.5356], ["Y", 0.0733, 0.0327, 0.8926], ["O", 0.3101, 0.5673, 0.4639], ["O", 0.7142, 0.4366, 0.4345], ["O", 0.8658, 0.0769, 0.8557], ["O", 0.8585, 0.2683, 0.6216], ["O", 0.8564, 0.7724, 0.3906], ["N", 0.5339, 0.4062, 0.6079]]}, "structure_after_r2scan": {"lattice_angstrom": [[11.437, -0.194, -0.328], [-0.194, 11.291, -0.04], [-0.328, -0.04, 11.459]], "sites_fractional": [["O", 0.1174, 0.3546, 0.0817], ["Ta", 0.0185, 0.324, 0.6911], ["Ta", 0.9964, 0.1254, 0.2489], ["O", 0.0567, 0.1671, 0.6949], ["Ta", 0.2093, 0.2073, 0.0995], ["N", 0.9144, 0.5075, 0.9964], ["N", 0.8843, 0.5149, 0.3207], ["Ta", 0.4171, 0.221, 0.3163], ["O", 0.1529, 0.2117, 0.9225], ["O", 0.3197, 0.8274, 0.1229], ["Ta", 0.2324, 0.5786, 0.8208], ["N", 0.1528, 0.403, 0.7946], ["O", 0.2976, 0.7371, 0.8195], ["Ta", 0.6167, 0.7779, 0.6711], ["O", 0.118, 0.6063, 0.6929], ["O", 0.142, 0.4244, 0.3105], ["O", 0.3737, 0.9888, 0.6135], ["O", 0.4025, 0.3864, 0.3981], ["O", 0.3343, 0.1825, 0.7631], ["Ta", 0.97, 0.6738, 0.6588], ["N", 0.6459, 0.1904, 0.5582], ["O", 0.2594, 0.3175, 0.5814], ["Ta", 0.3038, 0.854, 0.6967], ["O", 0.8051, 0.7081, 0.0173], ["O", 0.6721, 0.655, 0.2773], ["N", 0.2066, 0.0289, 0.056], ["O", 0.1898, 0.962, 0.7413], ["Y", 0.2291, 0.1194, 0.5976], ["O", 0.7037, 0.9054, 0.2812], ["N", 0.7075, 0.3837, 0.7549], ["O", 0.224, 0.6397, 0.2731], ["Ta", 0.8003, 0.0928, 0.007], ["Y", 0.4921, 0.7271, 0.195], ["Y", 0.1293, 0.8598, 0.1641], ["N", 0.6786, 0.7295, 0.5264], ["O", 0.96, 0.1306, 0.0845], ["O", 0.5962, 0.6273, 0.7599], ["O", 0.7948, 0.943, 0.0556], ["Y", 0.832, 0.8005, 0.1916], ["O", 0.6862, 0.826, 0.8221], ["Ta", 0.717, 0.8852, 0.4514], ["O", 0.7903, 0.2871, 0.0339], ["O", 0.0497, 0.85, 0.96], ["N", 0.1561, 0.1605, 0.2532], ["N", 0.1199, 0.5971, 0.9398], ["O", 0.6663, 0.514, 0.9311], ["Ta", 0.4956, 0.1496, 0.8716], ["Ta", 0.3671, 0.9788, 0.0756], ["N", 0.8501, 0.983, 0.5046], ["O", 0.3643, 0.5146, 0.7155], ["Ta", 0.3016, 0.4823, 0.288], ["Ta", 0.2896, 0.3034, 0.86], ["N", 0.9182, 0.2607, 0.3204], ["O", 0.2395, 0.77, 0.5722], ["Ta", 0.5955, 0.038, 0.2473], ["Y", 0.7348, 0.3205, 0.2325], ["O", 0.0077, 0.8132, 0.5819], ["Ta", 0.6689, 0.6905, 0.9215], ["O", 0.5488, 0.1024, 0.7322], ["O", 0.7228, 0.1262, 0.1822], ["Ta", 0.5587, 0.452, 0.7749], ["Y", 0.8045, 0.0931, 0.6606], ["O", 0.1474, 0.8368, 0.3672], ["N", 0.3607, 0.232, 0.0084], ["N", 0.9335, 0.3478, 0.8336], ["Ta", 0.9965, 0.4037, 0.3751], ["Ta", 0.3669, 0.4371, 0.5643], ["O", 0.4595, 0.7939, 0.6631], ["N", 0.4834, 0.335, 0.8741], ["Ta", 0.6961, 0.3478, 0.5822], ["O", 0.0875, 0.0474, 0.4786], ["O", 0.8652, 0.5829, 0.5627], ["Ta", 0.5237, 0.0669, 0.5554], ["Ta", 0.054, 0.4299, 0.9491], ["O", 0.6378, 0.1245, 0.9542], ["Ta", 0.7992, 0.4026, 0.9192], ["Ta", 0.7726, 0.6028, 0.4034], ["Ta", 0.9943, 0.9164, 0.4399], ["N", 0.4138, 0.0848, 0.2133], ["N", 0.4058, 0.539, 0.173], ["N", 0.3305, 0.3238, 0.1971], ["O", 0.3955, 0.154, 0.4703], ["Ta", 0.9765, 0.6941, 0.9643], ["O", 0.3252, 0.4725, 0.938], ["N", 0.9695, 0.9538, 0.2699], ["Ta", 0.2702, 0.7326, 0.4064], ["N", 0.9051, 0.6955, 0.8029], ["N", 0.5761, 0.9942, 0.4143], ["O", 0.9971, 0.7244, 0.1363], ["O", 0.4101, 0.7885, 0.3618], ["Ta", 0.4346, 0.4004, 0.0705], ["O", 0.5344, 0.9231, 0.1347], ["O", 0.579, 0.223, 0.3138], ["O", 0.585, 0.3806, 0.1226], ["O", 0.6523, 0.945, 0.617], ["O", 0.418, 0.0038, 0.9196], ["O", 0.5515, 0.7144, 0.0141], ["O", 0.0307, 0.401, 0.5404], ["Y", 0.0777, 0.0279, 0.8822], ["O", 0.3139, 0.567, 0.4614], ["O", 0.6994, 0.4416, 0.4399], ["O", 0.8671, 0.0738, 0.8569], ["O", 0.8548, 0.2816, 0.6171], ["O", 0.8554, 0.7702, 0.39], ["N", 0.5282, 0.4023, 0.6105]]}, "run_times": ["r²SCAN and HSE06 on the channel's crystal in our DFT code (4 atoms): 11 s on 16 vCPUs (Intel Xeon).", "melt, quench and vibrations of the glass with PET-MAD, 6 runs (105 atoms): 1,091 to 4,644 s each on 4 vCPUs (AMD EPYC, Intel Xeon).", "r²SCAN relaxation of the glass in our DFT code, 6 runs (105 atoms): 288 to 710 s each on 16 vCPUs (Intel Xeon).", "levels of the glass in our DFT code, once with HSE06 and twice with dielectric-dependent PBE0, 6 runs (105 atoms): 411 to 767 s each on 16 vCPUs (Intel Xeon).", "melt and quench of the insulator on the channel with PET-MAD, 10 runs (281 atoms): 722 to 2,167 s each on 16 vCPUs (AMD EPYC, Intel Xeon).", "r²SCAN relaxation of the stack in our DFT code, 10 runs (371 atoms): 371 to 857 s each on 16 vCPUs (Intel Xeon)."]}